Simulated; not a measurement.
{"formula": "Cs2BaCd2S4", "space_group": "C2/m", "property": "refractive index and optical absorption", "method": {"name": "r²SCAN+rVV10 by independent particles, moved to HSE06's gap, without excitons, local fields, phonons or spin–orbit coupling", "program": "dft", "known_error": "In our tests on 54 crystals with direct gaps over 1.2 eV, it missed the refractive index measured below the gap by 3% on average, while Abbe numbers were about a quarter too high, and absorption near the edge was often only half the measured."}, "notes": ["The onsets share the error of HSE06's gap. In our tests on 150 semiconductors to which it gave 1 to 4 eV, HSE06 missed the measured gap by 0.3 eV on average, and was up to about 1 eV too narrow in ionic ones.", "The remaining notes are on the crystal's structure and ground state.", "The gap in r²SCAN+rVV10 is typically 20 to 30% too narrow, by our tests."], "structure": {"cell": {"a": 16.767, "b": 4.356, "c": 8.27, "beta": 110.31}, "sites": [["Cs", "4i", 0.1266, 0, 0.542], ["Ba", "2a", 0, 0, 0], ["Cd", "4i", 0.3283, 0, 0.0274], ["S", "4i", 0.2075, 0, 0.1626], ["S", "4i", 0.4733, 0, 0.244]], "relaxed_in": "r²SCAN+rVV10", "starting_structure": "a calculated one from the Alexandria database"}, "values": {"refractive_index_at_long_wavelengths": 2.09, "electronic_permittivity": 4.37, "refractive_index_at_589_nm": 2.19, "refractive_index_at_589_nm_by_polarisation": {"at 7° from c": 2.15, "along b": 2.2, "nearly perpendicular to the bc plane": 2.21}, "birefringence_at_long_wavelengths": 0.049, "birefringence_at_589_nm": 0.054, "abbe_number": 14, "onset_of_direct_absorption_at_1_per_μm_eV": 2.93, "onset_above_band_gap_eV": 0.08, "onset_of_direct_absorption_at_10_per_μm_eV": 4.06, "direct_absorption_at_589_nm_per_μm": 0, "efficiency_of_an_ideal_solar_cell_0.5_μm_thick_by_direct_absorption_percent": 5.0}, "ground_state": {"method": "r²SCAN+rVV10", "program": "dft", "energy_above_hull_meV_per_atom": 11, "magnetic_order": "none"}, "notes_on_the_results": {"notes": ["Every transition is moved up by 0.62 eV, which makes the least direct gap 2.87 eV, as in HSE06. That is also its band gap, to within 0.02 eV.", "The transition across r²SCAN+rVV10's least direct gap, at Γ, is allowed: its Kane energy 2|p|²/m is 1.93 eV, as a mean over polarisations. That is summed over the 2 transitions within about 0.03 eV of the lowest.", "Some polarisation reaches 1 per μm at 2.89 eV, and at 3.25 eV all of them do, a spread of 0.36 eV. The first polarisation lies at 4° from c and the last nearly perpendicular to the bc plane, 86° apart.", "Up to 10 eV, the mean ε₂, smoothed by 0.1 eV, has a peak of 6.5 at 5.8 eV.", "Sunlight (AM1.5G) offers 2.7 mA/cm² above the band gap of 2.85 eV, of which a film 500 nm thick on a mirror, with no reflection at its front, absorbs 2.1. With only the radiative loss of a perfect absorber with that gap, a film's efficiency would be 5.0%."]}, "run_times": {"this_property": ["HSE06 single point with band energies (9 atoms, 36 k-points, bands at 6 k-points): 22 s on 16 vCPUs (Intel Xeon).", "r²SCAN+rVV10 single point with independent-particle optics (9 atoms, 64 k-points, 32-point k-mesh for the optics, 101 bands, k·p interpolation between the k-points): 72 s on 4 vCPUs (Intel Xeon).", "r²SCAN+rVV10 single point with independent-particle optics (9 atoms, 64 k-points, 1 k-point for the optics, 23 empty bands): 44 s on 4 vCPUs (Intel Xeon).", "Together these used 14 vCPU-minutes."]}}